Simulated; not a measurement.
{"formula": "BaCaGe", "space_group": "Pnma", "property": "phonon spectrum", "method": {"name": "harmonic phonons by finite displacements in r²SCAN", "program": "The DFT code for the forces and phonopy 4.13 for the interpolation, with our own scripts for the force constants and sums", "known_error": "In our tests of r²SCAN on insulators without moments, the highest optical frequency at Γ, without any longitudinal shift, was typically 1.3% from the measured one (91 crystals) and the entropy at 298 K 1.2% (62), with nine in ten within about 6 and 4%, but one soft polar mode was 30% too low."}, "notes": ["The force constants are from frozen waves at 8 distinct wavevectors, on a superlattice that is at least 10 Å across.", "The LO–TO splitting is from Born charges and ε∞ found by perturbation theory with r²SCAN.", "The optical frequencies at Γ are without the shift of the longitudinal modes.", "The sums over the modes are given whether or not the crystal survives to each temperature, and leave out anharmonicity and thermal expansion.", "An instability between the calculated wavevectors could be missed, as could a weak one to a uniform strain.", "The Debye temperature is that of a Debye spectrum with the same mean frequency, and can lie far from the usual one, which rests on the sound waves.", "The dispersion's lines are in the reciprocal axes of the conventional cell, and run from Γ up to the wave that doubles the primitive cell. A point with * is interpolated, which is least sure for the lowest branches, and can make a real mode imaginary. At ζ = 0 the longitudinal modes have their shift for that direction.", "Wavevectors q are in the reciprocal axes of the conventional cell."], "caution": "The crystal's structure or ground state is in some doubt; see the notes after the results.", "values": {"has_imaginary_modes": false, "highest_frequency_cm-1": 193, "optical_frequencies_at_gamma_cm-1": [49, 54, 54, 64, 64, 66, 67, 69, 78, 84, 84, 88, 94, 95, 95, 98, 110, 112, 124, 130, 138, 155, 156, 159, 162, 164, 166, 175, 177, 180, 180, 181, 181], "highest_longitudinal_frequency_at_gamma_cm-1": 193, "frequencies_at_zone_boundary_cm-1": {"q = (1/2, 0, 0)": [34, 34, 41, 41, 56, 56, 63, 63, 64, 64, 72, 72, 81, 81, 90, 90, 97, 97, 100, 100, 119, 119, 134, 134, 158, 158, 165, 165, 169, 169, 177, 177, 178, 178, 187, 187], "q = (0, 0, 1/2)": [37, 37, 41, 41, 52, 52, 61, 61, 66, 66, 71, 71, 83, 83, 93, 93, 98, 98, 108, 108, 120, 120, 130, 130, 158, 158, 162, 162, 164, 164, 178, 178, 179, 179, 191, 191], "q = (0, 1/2, 1/2)": [46, 46, 48, 48, 55, 55, 61, 61, 71, 71, 81, 81, 93, 93, 99, 99, 107, 107, 114, 114, 119, 119, 134, 134, 147, 147, 154, 154, 165, 165, 168, 168, 187, 187, 189, 189], "q = (1/2, 0, 1/2)": [46, 46, 47, 47, 50, 50, 53, 53, 71, 71, 73, 73, 86, 86, 93, 93, 96, 96, 106, 106, 110, 110, 125, 125, 160, 160, 161, 161, 165, 165, 177, 177, 187, 187, 188, 188], "q = (1/2, 1/2, 1/2)": [48, 48, 48, 48, 61, 61, 61, 61, 72, 72, 72, 72, 94, 94, 94, 94, 103, 103, 103, 103, 130, 130, 130, 130, 150, 150, 150, 150, 166, 166, 166, 166, 191, 191, 191, 191], "q = (0, 1/2, 0)": [49, 49, 51, 51, 61, 61, 62, 62, 68, 68, 69, 69, 96, 96, 99, 99, 109, 109, 116, 116, 122, 122, 128, 128, 149, 149, 151, 151, 168, 168, 169, 169, 186, 186, 186, 186], "q = (1/2, 1/2, 0)": [53, 53, 53, 53, 60, 60, 60, 60, 69, 69, 69, 69, 98, 98, 98, 98, 109, 109, 109, 109, 124, 124, 124, 124, 151, 151, 151, 151, 166, 166, 166, 166, 189, 189, 189, 189]}, "dispersion_cm-1": {"(ζ, 0, 0)": {"ζ = 0": [0, 0, 0, 51, 54, 54, 64, 64, 66, 67, 69, 78, 84, 84, 94, 95, 95, 98, 105, 110, 111, 124, 131, 138, 156, 159, 162, 164, 166, 169, 175, 177, 180, 181, 181, 189], "ζ = 1/4*": [19, 22, 34, 47, 52, 55, 62, 64, 65, 66, 66, 79, 83, 86, 91, 95, 96, 98, 99, 104, 114, 126, 133, 134, 156, 161, 164, 165, 166, 169, 175, 177, 179, 180, 184, 189], "ζ = 1/2": [34, 34, 41, 41, 56, 56, 63, 63, 64, 64, 72, 72, 81, 81, 90, 90, 97, 97, 100, 100, 119, 119, 134, 134, 158, 158, 165, 165, 169, 169, 177, 177, 178, 178, 187, 187]}, "(0, ζ, 0)": {"ζ = 0": [0, 0, 0, 49, 54, 54, 64, 64, 66, 67, 69, 84, 84, 88, 94, 95, 95, 98, 105, 110, 111, 124, 130, 138, 155, 156, 159, 162, 164, 175, 177, 180, 181, 181, 181, 187], "ζ = 1/4*": [37, 39, 50, 51, 54, 56, 57, 59, 63, 64, 76, 77, 90, 92, 100, 100, 101, 105, 111, 111, 115, 118, 129, 133, 151, 154, 154, 156, 168, 172, 173, 174, 181, 184, 185, 189], "ζ = 1/2": [49, 49, 51, 51, 61, 61, 62, 62, 68, 68, 69, 69, 96, 96, 99, 99, 109, 109, 116, 116, 122, 122, 128, 128, 149, 149, 151, 151, 168, 168, 169, 169, 186, 186, 186, 186]}, "(0, 0, ζ)": {"ζ = 0": [0, 0, 0, 49, 54, 54, 64, 64, 66, 67, 72, 78, 84, 84, 88, 94, 95, 98, 103, 111, 120, 124, 130, 138, 155, 156, 162, 164, 166, 169, 175, 177, 181, 181, 181, 193], "ζ = 1/4*": [18, 22, 30, 51, 52, 52, 61, 65, 65, 67, 73, 76, 80, 84, 92, 95, 96, 98, 98, 119, 119, 121, 126, 136, 156, 158, 161, 164, 165, 166, 176, 178, 178, 180, 187, 193], "ζ = 1/2": [37, 37, 41, 41, 52, 52, 61, 61, 66, 66, 71, 71, 83, 83, 93, 93, 98, 98, 108, 108, 120, 120, 130, 130, 158, 158, 162, 162, 164, 164, 178, 178, 179, 179, 191, 191]}}, "density_of_states": {"bin_width_cm-1": 10, "percent_of_modes": [0, 0, 1, 2, 7, 9, 9, 6, 3, 10, 7, 6, 6, 2, 1, 9, 8, 5, 10, 1]}, "mean_frequency_cm-1": 112, "mean_frequency_by_element_cm-1": {"Ba": 69, "Ca": 156, "Ge": 111}, "debye_temperature_of_the_mean_frequency_K": 215, "widest_gap_cm-1": 9, "branch_groups": [{"branches": 24, "range_cm-1": [0, 138], "kinetic_energy_percent": {"Ba": 48, "Ge": 44}}, {"branches": 12, "range_cm-1": [147, 193], "kinetic_energy_percent": {"Ca": 83, "Ge": 13}}], "zero_point_energy_meV_per_atom": 20.8, "vibrational_free_energy_meV_per_atom": {"50 K": 20, "100 K": 13, "200 K": -15, "298 K": -55, "600 K": -220, "1000 K": -500}, "vibrational_entropy_J_per_K_mol_atoms": {"50 K": 7.4, "100 K": 18.6, "200 K": 33.8, "298 K": 43.4, "600 K": 60.5, "1000 K": 73.2}, "isochoric_heat_capacity_J_per_K_mol_atoms": {"50 K": 12.1, "100 K": 19.8, "200 K": 23.4, "298 K": 24.2, "600 K": 24.8, "1000 K": 24.9}, "isochoric_specific_heat_at_298_K_J_per_g_K": 0.291, "mean_on_site_force_constant_N_per_m": {"Ba": 45, "Ca": 60, "Ge": 57}, "rms_displacement_along_one_axis_at_298_K_Å": {"Ba": 0.128, "Ca": 0.115, "Ge": 0.111}, "rms_displacement_along_one_axis_at_0_K_Å": {"Ba": 0.045, "Ca": 0.055, "Ge": 0.048}, "rms_displacement_by_axis_at_298_K_Å": {"Ba": {"a": 0.126, "b": 0.131, "c": 0.129}, "Ca": {"a": 0.115, "b": 0.112, "c": 0.119}, "Ge": {"a": 0.111, "b": 0.109, "c": 0.112}}}, "structure": {"cell": {"a": 8.599, "b": 5.093, "c": 9.133}, "sites": [["Ba", "4c", 0.0276, 0.25, 0.1766], ["Ca", "4c", 0.1417, 0.25, 0.5759], ["Ge", "4c", 0.2825, 0.25, 0.8931]], "relaxed_in": "r²SCAN", "starting_structure": "a calculated one from the Materials Project"}, "ground_state": {"method": "r²SCAN", "program": "dft", "energy_above_hull_meV_per_atom": 0, "magnetic_order": "none"}, "notes_on_the_results": {"notes": ["The zone's boundary is listed only where a wave doubles the cell. The softest mode there has 64% of its kinetic energy on Ba, 23% on Ge and 13% on Ca, and moves the atoms mostly along c. Ba moves furthest.", "The remaining notes are on the crystal's structure and ground state.", "In r²SCAN, a gap as narrow as this crystal's is often half the real one, or less."]}, "run_times": {"this_property": ["r²SCAN single point (12 atoms, 192 k-points): 40 s on 4 vCPUs (AMD EPYC).", "r²SCAN single point, 50 runs: from 32 s (12 atoms, 192 k-points) to 99 s (24 atoms, 96 k-points) on 16 vCPUs (AMD EPYC), summing to 59 min.", "r²SCAN DFPT permittivity and Born charges with their ground state (12 atoms, 90 k-points, further k-points of its own for the field's response): 1.7 min on 16 vCPUs (AMD EPYC).", "phonopy, phonon spectrum and thermal properties from given force constants (12 atoms): 2 s on 4 vCPUs (AMD EPYC).", "phonopy, phonon density of states from given force constants (12 atoms): 2 s on 4 vCPUs (AMD EPYC).", "phonopy, phonon dispersion from given force constants (12 atoms): 2 s on 4 vCPUs (AMD EPYC).", "Together these used 16 vCPU-hours."]}}